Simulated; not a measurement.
{"reaction": "Zn(vinyl)Cl → ZnHCl + C2H2", "what": "β-Hydride elimination from vinyl in chloro(vinyl)zinc, in the gas", "ligands": {"vinyl": "vinyl"}, "about": "Each species is calculated as one uncharged molecule in vacuum, in its lowest form found, whatever its form in a real solid, liquid or vapour. Molecules are chosen to fill series, and some have never been made.", "series": ["β-Hydride elimination from X in ZnClX, in the gas", "β-Hydride elimination from vinyl in Zn(vinyl)Z, in the gas"], "method": {"program": "The DFT code, in Gaussian basis sets, with all electrons and scalar relativity (X2C).", "structures": "Shapes, conformers and spins were searched with the learned potential OrbMol-v2. The lowest few of each spin were then relaxed in PBE0-D3(BJ), which also gave the harmonic vibrations. That used x2c-TZVPPall on C and H, and the energies' basis on other atoms.", "energies": "Single points on those structures, each with a search for lower electronic states, in x2c-TZVPPall (quadruple zeta from K on) with added diffuse functions, and with no counterpoise correction. Open shells are unrestricted, and so is a singlet where that lowers it. Each species has the spin that is lowest in ωB97M-V, which is the main method. ωB97M(2) is a double hybrid.", "CCSD(T)": "On restricted Hartree–Fock orbitals, in x2c-TZVPPall, plus MP2's change on going to x2c-QZVPPall with added diffuse functions. Hf to Hg instead have cc-pwCVTZ-PP and cc-pwCVQZ-PP, with core potentials. The valence is correlated, with any shells just under it, and the rest is frozen. It isn't extrapolated to a complete basis.", "thermal_terms": "An ideal gas at 1 bar, of rigid rotors with PBE0-D3(BJ)'s unscaled harmonic vibrations. The entropy of modes under about 100 cm⁻¹ is damped by Grimme's formula. Only one conformer counts, so entropies and free energies of floppy molecules are rough. All the methods share these terms, and the spin–orbit shift.", "charges_and_bond_orders": "Intrinsic charges and spin populations come from the DFT code's own form of intrinsic atomic orbitals, and bond orders are Wiberg–Mayer indices in similar orbitals.", "spin_orbit_coupling": "Only degenerate radicals' first-order lowering is counted, from their PBE0 orbitals, or for a free atom from the DFT code's built-in PBE atom."}, "check_against_measurements": "This kind of step is unchecked, as the check had no such case. On 16 measured enthalpies of reductive elimination (of H2, CH4, SiH4 or a halogen, mostly from groups 13 and 14), ωB97M-V is off by a mean of 11 kJ/mol (3.7%), and passes the marks that were set beforehand.", "check_of_the_search": "Of 139 random reactions that were searched again, with 2.5 times the effort and other random starts, 0 of 263 species and 2 of 32 saddles came out over 4 kJ/mol lower. The largest fall in a barrier was 41 kJ/mol (13%). The reaction enthalpies moved by a mean of 0.1 kJ/mol (0.04%). That leaves out 1 whose repeat hadn't ended.", "products_less_reactants": {"enthalpy_at_298_K_kJ_per_mol": {"ωB97M-V": 158.5, "PBE0-D3(BJ)": 180.0, "r²SCAN-D4": 171.3, "ωB97M(2)": 158.4, "CCSD(T)": 163.2}, "agreement": "The 5 values agree on its sign. They span 22 kJ/mol, or 14% of ωB97M-V's.", "its_parts_kJ_per_mol": {"ωB97M-V electronic energy": 176.2, "spin–orbit shift": 0.0, "PBE0-D3(BJ) zero-point energy": -21.1, "heating to 298 K": 3.4}, "PBE0-D3(BJ)_entropy_at_298_K_J_per_mol_K": 125, "ωB97M-V_Gibbs_energy_at_1_bar_kJ_per_mol": {"298 K": 121, "500 K": 95, "700 K": 67}, "D3(BJ)_dispersion's_part_of_PBE0's_value_kJ_per_mol": 5.5}, "barrier": {"path": "One step, in the reactant's spin, in which a hydrogen moves from the ligand's β carbon to the centre, through a four-membered ring. No other mechanism was searched, and one may be faster.", "search": "It's the lowest found in 16 tries with the learned potential OrbMol-v2, refined in PBE0-D3(BJ). It was followed downhill to both sides in PBE0-D3(BJ) too.", "check_against_measurements": "This reaction counts as unchecked, as the check had too few cases like it. A check on 9 measured activation energies (of β-hydride elimination from alkyls of B, Al and Ga, and of the decay of SiH4, Si2H6 and GeH4) missed its marks, as only 5 gave a saddle in PBE0. With ωB97M-V added for such saddles, 9 of the same cases give one, and ωB97M-V is off by a mean of 10 kJ/mol (6.3%), and most on Si2H6, whose saddle lies under its products. Its changes between like molecules are 83% off, and too few are clear for a verdict.", "from_the_separate_reactants_to_the_saddle_without_tunnelling": {"enthalpy_at_298_K_kJ_per_mol": {"ωB97M-V": 255.6, "PBE0-D3(BJ)": 258.4, "r²SCAN-D4": 244.3, "ωB97M(2)": 257.8, "CCSD(T)": 256.6}, "agreement": "The 5 values agree on its sign. They span 14 kJ/mol, or 5% of ωB97M-V's.", "its_parts_kJ_per_mol": {"ωB97M-V electronic energy": 275.4, "spin–orbit shift": 0.0, "PBE0-D3(BJ) zero-point energy": -20.0, "heating to 298 K": 0.2}, "PBE0-D3(BJ)_entropy_at_298_K_J_per_mol_K": 0, "ωB97M-V_Gibbs_energy_at_1_bar_kJ_per_mol": {"298 K": 256, "500 K": 255, "700 K": 254}, "D3(BJ)_dispersion's_part_of_PBE0's_value_kJ_per_mol": -1.1}, "saddle_in_PBE0-D3(BJ)": {"imaginary_wavenumber_cm⁻¹": 791, "breaking": [{"bond": "C–H", "length_Å": 1.794, "order": 0.35}, {"bond": "Zn–C", "length_Å": 2.053, "order": 0.14}], "forming": [{"bond": "Zn–H", "length_Å": 1.613, "order": 0.21}], "moving_hydrogen's_intrinsic_charge_e": -0.39, "centre's_intrinsic_charge_e": 1.45, "atoms_Å": "Zn 0.000 0.000 0.000; C -0.919 0.950 -1.636; C -0.213 1.777 -1.006; H -1.584 0.626 -2.413; H -0.981 -0.743 -1.043; H 0.082 2.810 -1.017; Cl 1.088 -0.546 1.711"}}, "rates": {"method": "Transition-state theory for this one path, with no tunnelling or recrossing. It's capped where the step or its reverse would outrun the collisions of hard spheres 5 Å across. It's the forward rate alone, in the high-pressure limit, so a small molecule at a reactor's pressure can be far slower, and a surface far faster. The rates aren't checked against measurements, and an error of 10 kJ/mol changes one 8-fold at 300 °C. The methods share their entropies, whose error can be tenfold too, and isn't in the spread.", "200 °C": {"log10_of_the_rate_per_s": {"ωB97M-V": -15.2, "PBE0-D3(BJ)": -15.5, "r²SCAN-D4": -13.9, "ωB97M(2)": -15.4, "CCSD(T)": -15.3}, "spread_across_methods_in_powers_of_ten": 1.6, "in_ωB97M-V": {"set_by": "the saddle", "ΔH_kJ_per_mol": 256, "log10_of_the_prefactor_of_exp(−ΔH/RT)_per_s": 13.2}}, "300 °C": {"log10_of_the_rate_per_s": {"ωB97M-V": -10.1, "PBE0-D3(BJ)": -10.4, "r²SCAN-D4": -9.1, "ωB97M(2)": -10.3, "CCSD(T)": -10.2}, "spread_across_methods_in_powers_of_ten": 1.3, "in_ωB97M-V": {"set_by": "the saddle", "ΔH_kJ_per_mol": 257, "log10_of_the_prefactor_of_exp(−ΔH/RT)_per_s": 13.3}}, "400 °C": {"log10_of_the_rate_per_s": {"ωB97M-V": -6.5, "PBE0-D3(BJ)": -6.8, "r²SCAN-D4": -5.7, "ωB97M(2)": -6.7, "CCSD(T)": -6.6}, "spread_across_methods_in_powers_of_ten": 1.1, "in_ωB97M-V": {"set_by": "the saddle", "ΔH_kJ_per_mol": 257, "log10_of_the_prefactor_of_exp(−ΔH/RT)_per_s": 13.4}}}, "species": [{"species": "Zn(vinyl)Cl", "name": "chloro(vinyl)zinc", "formula": "C2H3ClZn", "spin": "singlet", "starts_relaxed": {"by the learned potential": 32, "by DFT, until clearly higher": 3}, "in_PBE0-D3(BJ)": {"bonds_to_the_centre": [{"ligand": "vinyl", "count": 1, "distances_Å": {"Zn–C": 1.896}, "bond_order": 0.62, "relaxed_force_constant_N_per_m": 257, "ligand's_intrinsic_charge_e": -0.53}, {"ligand": "Cl", "count": 1, "distances_Å": {"Zn–Cl": 2.085}, "bond_order": 0.43, "relaxed_force_constant_N_per_m": 250, "ligand's_intrinsic_charge_e": -0.71}], "angles_degrees": {"C–Zn–Cl": [179]}, "centre's_charge_e": {"intrinsic": 1.24, "Bader": 0.95}, "dipole_moment_D": 2.46, "highest_filled_level_eV": -8.18, "orbital_gap_eV": 7.16, "zero_point_energy_kJ_per_mol": 112.7, "entropy_at_298_K_J_per_mol_K": 320, "strongest_harmonic_infrared_bands_[cm⁻¹,km/mol]": [[408, 33], [463, 34], [595, 38], [999, 37], [3118, 16]], "atoms_Å": "Zn 0.000 0.000 0.000; C -1.638 0.351 -2.315; C -0.784 0.916 -1.464; H -2.070 0.907 -3.144; H -1.950 -0.685 -2.238; H -0.533 1.962 -1.627; Cl 0.850 -1.022 1.606"}}, {"species": "ZnHCl", "name": "chlorohydridozinc", "formula": "HClZn", "spin": "singlet", "starts_relaxed": {"by the learned potential": 8, "by DFT, until clearly higher": 3}, "in_PBE0-D3(BJ)": {"bonds_to_the_centre": [{"ligand": "H", "count": 1, "distances_Å": {"Zn–H": 1.502}, "bond_order": 0.66, "relaxed_force_constant_N_per_m": 242, "ligand's_intrinsic_charge_e": -0.43}, {"ligand": "Cl", "count": 1, "distances_Å": {"Zn–Cl": 2.084}, "bond_order": 0.4, "relaxed_force_constant_N_per_m": 253, "ligand's_intrinsic_charge_e": -0.72}], "angles_degrees": {"Cl–Zn–H": [180]}, "centre's_charge_e": {"intrinsic": 1.16, "Bader": 0.89}, "dipole_moment_D": 1.76, "highest_filled_level_eV": -8.93, "orbital_gap_eV": 8.27, "zero_point_energy_kJ_per_mol": 20.2, "entropy_at_298_K_J_per_mol_K": 244, "strongest_harmonic_infrared_bands_[cm⁻¹,km/mol]": [[431, 35], [457, 128], [2034, 70]], "atoms_Å": "Zn 0.000 0.000 0.000; H 1.409 -0.118 0.508; Cl -1.954 0.163 -0.706"}}, {"species": "C2H2", "name": "acetylene", "formula": "C2H2", "smiles": "C#C", "spin": "singlet"}], "run_times": ["search over shapes, conformers and spins, with the learned potential OrbMol-v2, 3 runs (3 to 7 atoms): 12 to 35 s each on 4 vCPUs (AMD EPYC).", "PBE0-D3(BJ) relaxations and vibrations, in the DFT code, 3 runs (3 to 7 atoms): 8 to 181 s each on 4 vCPUs (AMD EPYC).", "single points in four functionals, with PBE0's charges and bond orders, in the DFT code, 4 runs (3 to 7 atoms): 18 to 74 s each on 4 vCPUs (AMD EPYC).", "CCSD(T) in a triple-zeta basis, and MP2 in a quadruple-zeta one, in the DFT code, 2 runs (7 atoms): 40 to 41 s each on 8 vCPUs (AMD EPYC).", "CCSD(T) in a triple-zeta basis, and MP2 in a quadruple-zeta one, in the DFT code, 2 runs (3 to 4 atoms): 8 s each on 4 vCPUs (AMD EPYC).", "search for the saddle point, with the learned potential OrbMol-v2 (7 atoms): 92 s on 4 vCPUs (AMD EPYC).", "PBE0-D3(BJ) saddle search and vibrations, in the DFT code (7 atoms): 249 s on 4 vCPUs (AMD EPYC)."]}